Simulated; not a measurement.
{"formula": "AlP", "space_group": "F-43m", "property": "point defect", "of": {"defect": "Al vacancy"}, "method": {"name": "HSE06 supercell at one k-point, with the atoms relaxed from where r²SCAN left them after a search in PBEsol, and corrected for its size, with r²SCAN's changes of energy in a larger supercell of 128 atoms", "program": "VASP 6.6.1, with our DFT code for the band gap and the permittivities, and pydefect 0.10.1 for the correction", "known_error": "This sort of defect wasn't checked systematically, but donors' levels deeper than 0.1 eV were 0.3 eV from measured ones on average, and anion vacancies' 0.5 eV; it binds localised holes less deeply than our study in r²SCAN, by up to 2 eV in the widest gaps; those tests had no larger supercell and no relaxation in the hybrid."}, "notes": ["VASP then relaxed the perfect cell and eight of the defect's structures in HSE06, on the same lattice. The perfect cell's atoms hardly moved. The valence-band top is the perfect cell's highest level, moved by r²SCAN's step from its k-point to the true top, and the gap of 2.3 eV is HSE06's by our DFT code.", "At a charge of −1 or above, the vacancy's holes can bond the anions around it in many ways. So further starting structures brought those anions together, or moved one towards the empty site. The most promising new structures, if any, were also relaxed in r²SCAN, and count where it finds them clearly lower. A still lower one isn't ruled out.", "The remaining notes are on the crystal's structure and ground state.", "The gap in r²SCAN is typically 20 to 30% too narrow, by our tests."], "caution": "Some of these results are doubtful; see the notes after them.", "values": {"host_band_gap_eV": 2.29, "stable_charges": [3, 1, -1, -2, -3], "transition_levels": [{"charges": "+3/+1", "above_valence_band_eV": 0.77, "below_conduction_band_eV": 1.52}, {"charges": "+1/-1", "above_valence_band_eV": 1.33, "below_conduction_band_eV": 0.96}, {"charges": "-1/-2", "above_valence_band_eV": 1.5, "below_conduction_band_eV": 0.79}, {"charges": "-2/-3", "above_valence_band_eV": 1.86, "below_conduction_band_eV": 0.43}]}, "structure": {"cell": {"a": 5.479}, "sites": [["Al", "4a", 0, 0, 0], ["P", "4c", 0.25, 0.25, 0.25]], "relaxed_in": "r²SCAN", "starting_structure": "a measured one from the Crystallography Open Database"}, "ground_state": {"method": "r²SCAN", "program": "our DFT code", "energy_above_hull_meV_per_atom": 0, "magnetic_order": "none"}, "notes_on_the_results": {"notes": ["Charges from +3 to −3 were calculated, in a supercell of 54 atoms whose images lie 11.6 Å apart. There, at one mean-value k-point, away from Γ, VASP relaxed 37 defect structures with PBEsol, and then, with r²SCAN, the best at each charge that the defect held. A relaxation stops, often at its first step in the second functional, once it is predicted to gain under 4 meV more in the first or 8 meV in the second, and that gain is counted. One that runs out of steps may have up to 50 meV left. The size correction (after Kumagai and Oba) uses a static permittivity of 9.5.", "A hybrid can put a charge's structures and spins in another order than r²SCAN does, and tends to favour bonds between anions. So any other one that r²SCAN had relaxed was to be repeated too, if by r²SCAN's differences of energy it would come within 0.5 eV of being stable in HSE06, or within 0.8 eV where it has more such bonds than r²SCAN's choice. None came so near. These states were compared only in the first supercell.", "With r²SCAN, VASP also relaxed the states that are stable or nearly so in a larger supercell, of 128 atoms whose images lie 15.5 Å apart, and corrected them likewise. That changed their energies by +0.06 eV at +3, +0.09 eV at +2, +0.08 eV at +1, +0.05 eV at 0, +0.16 eV at −1, +0.11 eV at −2 and −0.03 eV at −3. HSE06 wasn't run in that cell, and its energies at those charges are given the same changes. A still larger cell might move a level by up to as much again, either way.", "As the Fermi level rises through the gap, the defect's charge goes from +3 to +1, then −1, then −2, then −3. (+3/+1) lies 0.77 eV above the valence-band top and 1.52 eV below the conduction-band bottom. It takes more than one electron at once (negative U), and there the charge +2 lies 0.11 eV higher. (+1/−1) lies 1.33 eV above the valence-band top and 0.96 eV below the conduction-band bottom. It takes more than one electron at once (negative U), and there the charge 0 lies 0.32 eV higher. (−1/−2) lies 1.50 eV above the valence-band top and 0.79 eV below the conduction-band bottom. (−2/−3) lies 1.86 eV above the valence-band top and 0.43 eV below the conduction-band bottom.", "Counting from the valence-band top, the study from r²SCAN's energies, in the same gap, has (+3/+1) at 0.75 eV; (+1/−1) at 1.17 eV; (−1/−2) unsettled at 1.48 eV; (−2/−3) at 2.08 eV. That study's energy at a charge of −2 isn't plain r²SCAN's, whose self-interaction tends to spread a carrier. The trapped hole's energy is taken from its orbital, as calculated in the same structure without that carrier.", "At a charge of −3, its 4 nearest P (at first 2.37 Å away) move about 0.15 Å inwards. At a charge of −2, with one unpaired electron and 60% of the atoms' spin on one P, its 4 nearest P (at first 2.37 Å away) move by up to 0.1 Å outwards and 0.2 Å inwards. At a charge of −1, with two unpaired electrons and 61% of the atoms' spin on two P, its 4 nearest P (at first 2.37 Å away) move by up to 0.1 Å outwards and 0.2 Å inwards. At a charge of +1, one P atom nearby moves 2.4 Å, into the empty site, and then has 3 P at 2.27 Å. At a charge of +3, one P atom nearby moves 2.3 Å, into the empty site, and then has 3 P at 2.26 Å.", "The defect's own relaxation in HSE06 gained 0.01 eV at +3, 0.02 eV at +2, 0.00 eV at +1, 0.00 eV at 0, 0.01 eV at −1, 0.01 eV at −2 and 0.01 eV at −3. With self-interaction taken out, the study in r²SCAN traps a hole 2.08 eV from the valence-band top, at a charge of −2. Methods can differ by half an eV or more on such a carrier, even on one structure.", "The following capture's numbers are only for information, and aren't settled, since one of its two states isn't counted as stable. At a charge of 0 the defect can capture an electron from the conduction-band bottom, which frees 1.28 eV. The atoms then move, by 3.0 amu^½ Å in mass-weighted distance, and give 0.40 eV to phonons, so the emission peaks at 0.88 eV. Of that relaxation, 0.06 eV is the correction for the cell's size, mostly for the ions' polarisation beyond it. The motion and its forces are only those within the cell. By the forces that set off that motion, the phonons' mean energy is 31 meV, and so the Huang–Rhys factor is 13. That makes the band 0.26 eV wide at half its height in the cold, and 0.36 eV at 300 K. The two states' parabolas cross 0.48 eV up, which is the classical barrier to capture without light. Any error in HSE06's gap passes into these energies. This capture is at the level (0/−1), 1.01 eV above the valence-band top and 1.28 eV below the conduction-band bottom. That isn't among the levels above, since the state at a charge of 0 misses being stable by 0.32 eV where it comes nearest. In that state, with three unpaired electrons and 81% of the atoms' spin on four P, its 4 nearest P (at first 2.37 Å away) move about 0.05 Å outwards.", "Each charge's spin was chosen at a k-point that splits degenerate levels, and in PBEsol unless another came close there, so a higher one may be the true one. At a charge of +1 and +3 it has in effect become P on Al's site beside a vacancy of P. No barrier to that change was calculated, so a plain vacancy may persist, with other levels. Only the nearest neighbours are listed, so longer bonds may be left out."]}, "run_times": {"this_property": ["Our DFT code, r²SCAN single point (2 atoms, 6×6×6 k-mesh): 3 s on 4 vCPUs (Intel Xeon).", "Our DFT code, HSE06 single point with band energies (2 atoms, 6×6×6 k-mesh, bands at 2 k-points): 7 s on 16 vCPUs (Intel Xeon).", "Our DFT code, r²SCAN single point with band energies (2 atoms, 432 k-points, bands at 4 k-points): 3 s on 4 vCPUs (Intel Xeon).", "Our DFT code, r²SCAN DFPT Γ-point phonons, permittivity and Born charges with their ground state (2 atoms, 6×6×6 k-mesh, further k-points of its own for the field's response): 7 s on 4 vCPUs (Intel Xeon).", "pydefect, finite-size charge corrections, 61 runs: 2 to 3 s each on 4 vCPUs, summing to 2.1 min.", "Its runs, timed or not, include those on the perfect crystal, and the semilocal search for the defect's structures."]}}